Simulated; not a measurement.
{"formula": "BaMnSe2", "space_group": "P2_1/c", "property": "magnetic ground state among collinear orders", "method": {"name": "r²SCAN+rVV10", "program": "dft", "known_error": "On insulators without a U in our tests, it told rightly whether a magnet has a net moment or is an antiferromagnet in 124 of 135, missed measured ordered moments by 0.4 μB on average, and gave an order to 9 of 22 that really have none. Its competing phases and elements may have used any of our builds. Put on one zero, their energies agreed within 0.13 meV per atom in nine of ten, but about one magnetic run in fifty ended in another state."}, "notes": ["The moments are spins alone, and a site's is that within a sphere whose radius is about 0.4 of its atom's shortest bond.", "Without a U, the gap in r²SCAN+rVV10 of a compound with moments on an open d shell can be several times too narrow."], "caution": "Some of these results are doubtful; see the notes after them.", "structure": {"cell": {"a": 7.527, "b": 8.22, "c": 7.559, "beta": 98.24}, "sites": [["Ba", "4e", 0.1866, 0.0783, 0.3025], ["Mn", "4e", 0.338, 0.674, 0.2777], ["Se", "4e", 0.125, 0.7287, 0.5037], ["Se", "4e", 0.4177, 0.1122, 0.7152]], "relaxed_in": "r²SCAN+rVV10", "starting_structure": "a calculated one from the Alexandria database"}, "values": {"magnetic_order": "antiferromagnetic", "kind_of_order_is_decided_in_this_method": true, "net_moment_μB_per_formula_unit": 0.0, "site_moments_μB": {"Mn": [4.18, -4.18]}, "list_of_orders": [{"order": "spins opposed in all of the Mn–Mn pairs at 3.99 Å, none at 4.74 Å, all at 4.86 Å and none at 6.54 Å", "energy_meV_per_magnetic_atom": -84}, {"order": "the ground state's order (spins opposed in all of the Mn–Mn pairs at 3.99 Å, none at 4.74 Å, all at 4.86 Å and all at 6.54 Å)", "energy_meV_per_magnetic_atom": -84}, {"order": "spins opposed in none of the Mn–Mn pairs at 3.99 Å, all at 4.74 Å, all at 4.86 Å and none at 6.54 Å", "energy_meV_per_magnetic_atom": -53}, {"order": "spins opposed in none of the Mn–Mn pairs at 3.99 Å, all at 4.74 Å, all at 4.86 Å and all at 6.54 Å", "energy_meV_per_magnetic_atom": -52}, {"order": "parallel spins", "energy_meV_per_magnetic_atom": 0}]}, "ground_state": {"method": "r²SCAN+rVV10", "program": "dft", "energy_above_hull_meV_per_atom": 41}, "notes_on_the_results": {"notes": ["By their coarse meshes of k-points, the list's energies can be several meV off.", "Spins are opposed in all of the Mn–Mn pairs at 3.98 Å and in none at 4.80 Å. The spins form (010) layers 1.2 to 2.9 Å apart, two up and two down. The pairs that Se bridges at over 140° are Mn–Se–Mn at 4.83 Å (148°), all opposed.", "This is the lowest state found from 14 collinear starts. The list's distances and energies, per Mn, are from rougher runs with fewer k-points, on the structure relaxed from parallel spins. With the two compared states relaxed and with the full k-points, this state lies 89 meV per Mn below parallel spins. The list leaves out further states, from −49 up."]}}